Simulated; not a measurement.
{"formula": "WMoTe2Se2", "space_group": "P-6m2", "property": "orbital make-up of the electronic states", "method": {"name": "r²SCAN+rVV10, with Löwdin's projections of the states", "program": "our DFT code", "known_error": "In our tests on 61 crystals, our DFT code and VASP agreed within 0.05 eV on a centre and 1 point on a share nine times in ten, but another choice of orbitals often changes a share by 10 to 60% of itself, and typically moves a centre by 0.1 eV, or by 0.3 for an early metal's d and 0.7 for a metal's p."}, "notes": ["Our DFT code projects the states on free atoms' orbitals, made orthogonal by Löwdin's method, and our own script averages over energy, so counts and shares are approximate.", "A shell's centre is the mean energy of the middle 80% of its filled states, over all its element's atoms, and its marks are the means around their 10% and 90% points. Its count includes its share of the bonds, so a formally empty shell has one too.", "Energies are from the valence-band top, and states are counted down to −17 eV. A shell may have gaps between its marks, so its centre is a mean and needn't be a level. Weight in a distant band can pull a mark far out, and the centre too.", "The shares of the highest filled and the lowest empty state are means over any states that are degenerate with them. Those within 0.3 eV can differ, since a flatter band nearby can outweigh that state.", "The rest of the states lies in shells that aren't named, such as most elements' outer s, or in no orbital, as between the atoms. Most metals' empty p shells aren't projected on, so their neighbours' counts and shares take in part of that weight.", "These states are calculated without spin–orbit coupling, which would split Se 4p, Te 5p and W 5d, and could mix or swap the make-up of the band edges.", "The remaining notes are on the crystal's structure and ground state.", "The ground state's two gaps alone don't show whether spin–orbit coupling has inverted the bands.", "With spin–orbit coupling a gap in r²SCAN+rVV10 is usually too narrow, unless the bands are inverted, so it needn't be nearer the real one than the gap without."], "caution": "The crystal's structure or ground state is in some doubt; see the notes after the results.", "structure": {"cell": {"a": 3.419, "c": 13.643}, "sites": [["W", "1a", 0, 0, 0], ["Mo", "1d", "1/3", "2/3", 0.5], ["Te", "2h", "1/3", "2/3", 0.1354], ["Se", "2g", 0, 0, 0.3811]], "relaxed_in": "r²SCAN+rVV10", "starting_structure": "a calculated one from the Alexandria database"}, "values": {"filled_shells": {"W 5d": {"electrons_per_atom": 5.2, "centre_eV": -2.43, "lower_mark_eV": -6.8, "upper_mark_eV": -0.5}, "Mo 4d": {"electrons_per_atom": 5.2, "centre_eV": -3.26, "lower_mark_eV": null, "upper_mark_eV": -1.2}, "Te 5s": {"electrons_per_atom": 1.8, "centre_eV": -11.38, "lower_mark_eV": -12.9, "upper_mark_eV": -6.1}, "Te 5p": {"electrons_per_atom": 4.1, "centre_eV": -3.3, "lower_mark_eV": -6.0, "upper_mark_eV": -0.9}, "Se 4p": {"electrons_per_atom": 4.2, "centre_eV": -3.83, "lower_mark_eV": -5.9, "upper_mark_eV": -1.8}}, "shares_within_0.3_eV_of_the_valence_band_top_percent": {"W 5d": 61, "Te 5p": 25, "Mo 4d": 4, "Se 4p": 2, "the rest": 7}, "shares_within_0.3_eV_of_the_conduction_band_bottom_percent": {"Mo 4d": 83, "Se 4p": 11, "the rest": 6}, "shares_of_the_highest_filled_state_percent": {"W 5d": 78, "Te 5p": 15, "Mo 4d": 1, "the rest": 5}, "shares_of_the_lowest_empty_state_percent": {"Mo 4d": 83, "Se 4p": 10, "the rest": 7}}, "ground_state": {"method": "r²SCAN+rVV10", "program": "our DFT code", "energy_above_hull_meV_per_atom": 71, "magnetic_order": "none"}, "notes_on_the_results": {"notes": ["Part of Mo 4d lies far down, among the s bands, which pull its lower mark down to −7.6 eV, so that isn't given as a value.", "The remaining notes are on the crystal's structure and ground state.", "Another structure of this formula, one from the Materials Project in space group P-3m1, lies 37 meV per atom below the crystal.", "In r²SCAN+rVV10, a gap as narrow as this crystal's is often half the real one, or less."]}, "run_times": {"this_property": ["Our DFT code, r²SCAN+rVV10 single point with density of states (6 atoms, 300 k-points, 1,444-point k-mesh for the density of states): 18 s on 16 vCPUs (Intel Xeon)."]}}